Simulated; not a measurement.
{"formula": "Cu4HfS4", "space_group": "I-42m", "property": "dielectric response", "method": {"name": "r²SCAN perturbation theory, at 0 K", "program": "dft", "known_error": "In our tests against measurements, in r²SCAN, electronic permittivities over 5, in transition metals' compounds, were typically 16% too high (12 crystals), and static ones under 20 in those compounds were 13% off (10, mostly measured at room temperature)."}, "notes": ["Our six compounds of Cu had electronic permittivities 15 to 38% too high.", "The indices and the reflectance, at normal incidence, hold well below the gap and above the vibrations, and the polarisability is by Clausius and Mossotti's relation. A single permittivity is a mean over directions, and the single index and the reflectance follow from the mean electronic permittivity. The principal indices are listed lowest first, and the birefringence is their spread.", "Tensors have x along a and y in the plane of a and b, and a Born tensor is that of the atom at its site's listed position, with a row for each direction of the field. An element's sites are numbered in the structure's order.", "The listed frequencies are harmonic, at Γ and transverse, with each degenerate set given once. Stability away from Γ wasn't calculated.", "The static permittivity is for a cell that keeps its shape, so it leaves out any part from a piezoelectric strain.", "The values leave out spin–orbit coupling.", "The remaining notes are on the crystal's structure and ground state.", "r²SCAN puts Cu's and Ag's filled d levels too high, so such a compound's gap is typically 0.6 to 1.1 eV too narrow, and can close."], "caution": "Some of these results are doubtful; see the notes after them.", "values": {"static_permittivity": 9.04, "electronic_permittivity": 7.66, "ionic_permittivity": 1.38, "refractive_index": 2.77, "principal_refractive_indices": [2.745, 2.78, 2.78], "birefringence": 0.035, "reflectance_below_the_gap": 0.22, "electronic_polarisability_Å3_per_formula_unit": 27.0, "static_permittivity_tensor": [[9.15, 0, 0], [0, 9.15, 0], [0, 0, 8.83]], "electronic_permittivity_tensor": [[7.73, 0, 0], [0, 7.73, 0], [0, 0, 7.53]], "born_charges_e": [{"site": "Cu1", "mean": 0.5, "tensor": [[0.71, 0, 0], [0, 0.14, 0], [0, 0, 0.65]]}, {"site": "Cu2", "mean": 0.71, "tensor": [[0.79, -0.09, 0], [-0.09, 0.79, 0], [0, 0, 0.55]]}, {"site": "Hf", "mean": 2.78, "tensor": [[2.81, 0, 0], [0, 2.81, 0], [0, 0, 2.71]]}, {"site": "S", "mean": -1.3, "tensor": [[-1.31, -0.42, -0.47], [-0.42, -1.31, -0.47], [-0.37, -0.37, -1.27]]}], "infrared_active_frequencies_cm-1": [64, 89, 92, 122, 157, 178, 198, 199, 206, 405, 408], "permittivity_that_each_adds": [0.18, 0.03, 0.03, 0.0, 0.05, 0.03, 0.23, 0.27, 0.14, 0.3, 0.12], "other_optical_frequencies_cm-1": [78, 123, 226, 231, 234, 419], "highest_polar_longitudinal_frequency_cm-1": 418}, "structure": {"cell": {"a": 5.525, "c": 10.73}, "sites": [["Cu", "4c", 0, 0.5, 0], ["Cu", "4e", 0, 0, 0.2596], ["Hf", "2a", 0, 0, 0], ["S", "8i", 0.2501, 0.2501, 0.3724]], "relaxed_in": "r²SCAN", "starting_structure": "a calculated one from the Alexandria database"}, "ground_state": {"method": "r²SCAN", "program": "dft", "energy_above_hull_meV_per_atom": 57, "magnetic_order": "none"}, "notes_on_the_results": {"notes": ["The k-mesh may be coarse for the vibrations. It wasn't refined further, since a small error in their forces would change the static permittivity by under 4%.", "Of the 1.38 that the ions add to the mean permittivity, 0.30 comes from the vibration at 405 cm⁻¹ (kinetic energy 86% S and 12% Hf), 0.27 from that at 199 cm⁻¹ (81% S and 19% Cu) and 0.23 from that at 198 cm⁻¹ (76% S and 16% Cu). The lowest vibration that adds 0.1 or more is at 64 cm⁻¹ (92% Cu), and adds 0.18. The polar vibrations' mean frequency, weighted by what each adds and taken over inverse squares, is 137 cm⁻¹.", "The lowest optical vibration's kinetic energy is 92% Cu, and the highest one's 99% S."]}, "run_times": {"this_property": ["r²SCAN DFPT Γ-point phonons, permittivity and Born charges with their ground state (9 atoms, 5×5×5 k-mesh, further k-points of its own for the field's response): 30 s on 16 vCPUs (AMD EPYC)."]}}